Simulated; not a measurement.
{"formula": "Ba2ZnOsO6", "space_group": "Fm-3m", "property": "magnetic ground state among collinear orders", "method": {"name": "r²SCAN", "program": "dft", "known_error": "On oxides and halides that come out as metals without a U in our tests, it told rightly whether a magnet has a net moment or is an antiferromagnet in 25 of 44, and gave moments to 32 of 38 that have no magnetic order. Its competing phases and elements may have used one too. Put on one zero, their energies agreed within 0.13 meV per atom in nine of ten, but about one magnetic run in fifty ended in another state."}, "notes": ["The moments are spins alone, and a site's is that within a sphere whose radius is about 0.4 of its atom's shortest bond. That holds only a third to three quarters of a 4d or 5d ion's spin.", "The values with spin–orbit coupling rest on a further run, with no atom moved and the spins started along c. All the others leave it out.", "The polarisation is averaged over about 0.1 eV.", "Without a U, r²SCAN can turn an insulating oxide or halide with moments into a metal.", "The magnetic orders were compared without spin–orbit coupling, which is strong on Os, and can change which is lowest.", "r²SCAN can give a metal moments that are too large, or that the real one lacks, and can choose the wrong order."], "caution": "Some of these results are doubtful; see the notes after them.", "structure": {"cell": {"a": 8.092}, "sites": [["Ba", "8c", 0.25, 0.25, 0.25], ["Zn", "4a", 0, 0, 0], ["Os", "4b", 0.5, 0.5, 0.5], ["O", "24e", 0.2613, 0, 0]], "relaxed_in": "r²SCAN", "starting_structure": "a calculated one from the Open Quantum Materials Database"}, "values": {"magnetic_order": "ferromagnetic", "kind_of_order_is_decided_in_this_method": true, "net_moment_μB_per_formula_unit": 2.0, "magnetisation_T": 0.18, "site_moments_μB": {"Os": 0.89, "O": 0.08}, "spin_polarisation_at_fermi_level_percent": 100, "whole_band_gap_of_the_insulating_spin_eV": 2.02, "with_spin_orbit": {"sizes_of_spin_moments_μB": {"Os": 0.85}, "net_spin_moment_μB_per_formula_unit": 1.92}, "without_it_on_the_same_k_points": {"sizes_of_spin_moments_μB": {"Os": 0.89}, "net_spin_moment_μB_per_formula_unit": 2.0}, "list_of_orders": [{"order": "parallel spins", "energy_meV_per_magnetic_atom": 0}, {"order": "spins opposed in 1/4 of the Os–Os pairs at 5.72 Å", "energy_meV_per_magnetic_atom": 14.0}, {"order": "spins opposed in half of the Os–Os pairs at 5.72 Å", "energy_meV_per_magnetic_atom": 30}, {"order": "spins opposed in 2/3 of the Os–Os pairs at 5.72 Å", "energy_meV_per_magnetic_atom": 33}]}, "ground_state": {"method": "r²SCAN", "program": "dft", "energy_above_hull_meV_per_atom": 0}, "notes_on_the_results": {"notes": ["By their coarse meshes of k-points, the list's energies can be several meV off.", "This is the lowest state found from nine collinear starts. The list's distances and energies, per Os, are from rougher runs with fewer k-points, on the structure relaxed from parallel spins. With the two compared states relaxed and with the full k-points, the best other state of short period lies 22 meV per Os higher. An order that turns over less often, as with two layers up and two down, lies closer to parallel spins, at +11.6 meV per Os with the full k-points, but isn't counted as the best other state. The list leaves out the state without moments, which lies at +351.", "The Os ions lie on a symmetry axis and, by a rough count from the net moment, may have their d level partly filled. Uniform strains that split it led to no clearly lower state, but no run started from a Jahn–Teller distortion that alternates from ion to ion. So r²SCAN could have missed a gap that needs such a distortion, or an order of the orbitals or charges.", "It is a half-metal, with its gap in the minority spin."]}}